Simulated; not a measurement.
{"material": "amorphous Ta₀.₆La₀.₄O₂.₁ on AlGaAs₂", "family": "amorphous insulators on silicon, germanium and other cubic channels", "design": {"channel": "AlGaAs2", "host": "Ta", "guest": "La", "share": 0.4, "nitrogen": 0}, "what": "one cell of amorphous Ta₀.₆La₀.₄O₂.₁", "formula": "La12Ta18O63", "method": "Quenched from the melt with the learned potential PET-MAD, which also gave the vibrations, and relaxed with its cell in r²SCAN (our DFT code). The gap with vibrations is from one snapshot, so its difference from the gap at rest is noisy. A gap is at Γ. It passes over one filled level for every 20 anions, and up to as many empty ones that are spread over fewer than ten atoms. The optical permittivity is from r²SCAN in VASP.", "check_against_measurements": {"summary": "This method failed its check, against internal photoemission from one group on 12 channels and photoemission from seven groups on silicon. Between channels, a change in the insulator's conduction edge over the channel's valence edge was 0.68 eV off (root mean square), where 0.5 was allowed and predicting no change gives 0.70. A change of insulator was 0.69 eV off for electrons, against 0.64, and 0.87 for holes, against 0.92. Without silica, both were about twice as far off as predicting no change. Against internal photoemission, the conduction edges of insulators other than silica lay 0.5 eV too low on silicon, on average, and 0.5 eV too high on germanium. Barriers for holes were 0.7 eV too high on average, and Al₂O₃'s and HfO₂'s on silicon 0.9 to 2.3 eV too high. Nine of the alloy channels weren't compared, SiGe among them. The channel's gap, which the barrier for electrons subtracts, is unchecked, as are the density, the permittivity and the bonds.", "properties": {}}, "caveats": ["By our own rule, a cell is partly crystallised if its cations' strongest Bragg peak is over half a perfect crystal's. Glassy ones have 0.15 to 0.4 of it, and some lie between.", "The hybrid's gaps of these glasses can miss those of real films by about 2 eV either way. Silica's is 9.9 eV against a measured 8.9 (Afanas'ev and Stesmans, 2000)."], "quench_ps": 13.8, "partly_crystallised": false, "density_g_cm3": 7.486, "optical_permittivity_zz": 4.256, "gap_ev": {"r2scan": 4.29, "hse06": 5.386, "dielectric_dependent_pbe0": 6.014, "dielectric_dependent_pbe0_with_vibrations": 5.547}, "cations": {"La": {"anions_around": 7.583, "median_bond_angstrom": 2.51}, "Ta": {"anions_around": 5.889, "median_bond_angstrom": 1.968}}, "largest_force_left_ev_angstrom": 0.059, "structure_from_learned_potential": {"lattice_angstrom": [[11.022, 0.0, 0.0], [0.0, 11.022, 0.0], [0.0, 0.0, 11.022]], "sites_fractional": [["O", 0.2951, 0.9756, 0.0623], ["La", 0.0323, 0.6539, 0.6308], ["O", 0.8151, 0.2682, 0.6184], ["Ta", 0.705, 0.2982, 0.0919], ["O", 0.9546, 0.575, 0.4439], ["O", 0.1885, 0.9017, 0.8265], ["O", 0.2122, 0.5945, 0.5276], ["Ta", 0.8612, 0.4754, 0.3514], ["La", 0.5925, 0.5903, 0.9791], ["Ta", 0.4714, 0.7296, 0.69], ["O", 0.3338, 0.792, 0.6068], ["O", 0.5236, 0.614, 0.5775], ["O", 0.1725, 0.3077, 0.593], ["La", 0.3686, 0.7756, 0.17], ["O", 0.5964, 0.1746, 0.1438], ["O", 0.9578, 0.2985, 0.4425], ["O", 0.5961, 0.2515, 0.493], ["Ta", 0.2662, 0.7263, 0.4445], ["O", 0.9041, 0.1513, 0.2547], ["Ta", 0.2662, 0.5629, 0.914], ["O", 0.8112, 0.9619, 0.117], ["O", 0.305, 0.4065, 0.8661], ["O", 0.4267, 0.6988, 0.3837], ["O", 0.7384, 0.935, 0.8646], ["O", 0.4102, 0.1524, 0.293], ["Ta", 0.0085, 0.2937, 0.6122], ["O", 0.9693, 0.7822, 0.2606], ["O", 0.9597, 0.3039, 0.8191], ["Ta", 0.9305, 0.0744, 0.1041], ["O", 0.7071, 0.4799, 0.4465], ["La", 0.221, 0.0213, 0.6569], ["La", 0.367, 0.3146, 0.496], ["Ta", 0.4475, 0.0151, 0.3931], ["O", 0.8984, 0.6135, 0.8292], ["O", 0.5871, 0.8492, 0.6208], ["O", 0.5381, 0.8015, 0.0333], ["O", 0.1111, 0.8339, 0.473], ["Ta", 0.8287, 0.7766, 0.8658], ["O", 0.3205, 0.9039, 0.3767], ["La", 0.4469, 0.2454, 0.8508], ["O", 0.4799, 0.3637, 0.6725], ["O", 0.411, 0.6322, 0.8232], ["La", 0.7499, 0.7897, 0.2245], ["O", 0.44, 0.8889, 0.7956], ["O", 0.9979, 0.4094, 0.2515], ["Ta", 0.6452, 0.3253, 0.638], ["O", 0.4653, 0.4543, 0.3632], ["O", 0.2084, 0.681, 0.2855], ["O", 0.6981, 0.7364, 0.4292], ["Ta", 0.4397, 0.0867, 0.1202], ["O", 0.0194, 0.1272, 0.6598], ["O", 0.1836, 0.7493, 0.0342], ["O", 0.6149, 0.9821, 0.4193], ["O", 0.8198, 0.1896, 0.0132], ["Ta", 0.0734, 0.2501, 0.297], ["O", 0.7695, 0.0262, 0.6006], ["Ta", 0.572, 0.5892, 0.3973], ["O", 0.6426, 0.2129, 0.7665], ["O", 0.8396, 0.7925, 0.6697], ["O", 0.9726, 0.8368, 0.9196], ["O", 0.3506, 0.2251, 0.0592], ["Ta", 0.8563, 0.4501, 0.8151], ["O", 0.0324, 0.0623, 0.9517], ["O", 0.8684, 0.935, 0.4077], ["O", 0.0934, 0.0871, 0.3775], ["O", 0.1733, 0.4781, 0.0437], ["La", 0.7677, 0.1475, 0.4207], ["O", 0.1482, 0.6094, 0.8084], ["O", 0.0865, 0.2109, 0.1326], ["La", 0.1441, 0.2641, 0.9366], ["O", 0.2244, 0.3222, 0.3224], ["La", 0.8408, 0.1095, 0.7844], ["La", 0.3695, 0.4071, 0.174], ["O", 0.4909, 0.9504, 0.2157], ["O", 0.561, 0.3826, 0.0369], ["Ta", 0.568, 0.896, 0.8995], ["O", 0.3884, 0.5865, 0.0589], ["O", 0.0607, 0.9635, 0.1661], ["O", 0.8358, 0.5834, 0.2278], ["O", 0.5202, 0.0532, 0.9634], ["O", 0.7522, 0.3449, 0.2431], ["Ta", 0.1447, 0.9111, 0.983], ["O", 0.3872, 0.0937, 0.5343], ["O", 0.592, 0.6287, 0.2303], ["O", 0.2695, 0.1542, 0.8033], ["Ta", 0.0263, 0.9193, 0.3456], ["Ta", 0.7347, 0.8658, 0.5488], ["La", 0.0474, 0.6114, 0.1611], ["O", 0.6282, 0.7355, 0.8189], ["O", 0.708, 0.4661, 0.7369], ["O", 0.7889, 0.4263, 0.9732], ["O", 0.9627, 0.4588, 0.6628], ["O", 0.7729, 0.7145, 0.0123]]}, "structure_after_r2scan": {"lattice_angstrom": [[10.602, -0.173, -0.71], [-0.173, 11.463, 0.255], [-0.71, 0.255, 10.882]], "sites_fractional": [["O", 0.2533, 0.0358, 0.0287], ["La", 0.016, 0.6469, 0.6347], ["O", 0.8188, 0.27, 0.5862], ["Ta", 0.7232, 0.2881, 0.0966], ["O", 0.9551, 0.4815, 0.4981], ["O", 0.1524, 0.9264, 0.7999], ["O", 0.2004, 0.6071, 0.5328], ["Ta", 0.8906, 0.4489, 0.3341], ["La", 0.5995, 0.5814, 0.9935], ["Ta", 0.4739, 0.7343, 0.7116], ["O", 0.331, 0.7958, 0.6145], ["O", 0.5032, 0.6287, 0.5809], ["O", 0.1646, 0.2977, 0.5466], ["La", 0.3834, 0.7301, 0.1778], ["O", 0.5985, 0.1833, 0.175], ["O", 0.9494, 0.2769, 0.4095], ["O", 0.584, 0.2705, 0.4504], ["Ta", 0.2493, 0.7461, 0.4453], ["O", 0.8595, 0.1823, 0.2046], ["Ta", 0.255, 0.5367, 0.9005], ["O", 0.7684, 0.9637, 0.0933], ["O", 0.2929, 0.3975, 0.8346], ["O", 0.4248, 0.7827, 0.3963], ["O", 0.7394, 0.9166, 0.8562], ["O", 0.4015, 0.1186, 0.2843], ["Ta", 0.0033, 0.3158, 0.5963], ["O", 0.9856, 0.7931, 0.2466], ["O", 0.9471, 0.2785, 0.8862], ["Ta", 0.9011, 0.0753, 0.0857], ["O", 0.6892, 0.4873, 0.4929], ["La", 0.2141, 0.055, 0.6334], ["La", 0.3151, 0.4428, 0.5271], ["Ta", 0.4235, 0.9709, 0.3817], ["O", 0.911, 0.6105, 0.8319], ["O", 0.5944, 0.8492, 0.6314], ["O", 0.5764, 0.7901, 0.0562], ["O", 0.091, 0.8176, 0.488], ["Ta", 0.8233, 0.7499, 0.8563], ["O", 0.2382, 0.9081, 0.35], ["La", 0.4766, 0.2621, 0.839], ["O", 0.4956, 0.3871, 0.6564], ["O", 0.4197, 0.616, 0.8235], ["La", 0.7607, 0.7846, 0.2338], ["O", 0.4769, 0.8664, 0.827], ["O", 0.0299, 0.4213, 0.2525], ["Ta", 0.6479, 0.3354, 0.6046], ["O", 0.4402, 0.5059, 0.3732], ["O", 0.2114, 0.668, 0.2926], ["O", 0.7188, 0.7363, 0.4498], ["Ta", 0.4183, 0.0856, 0.1107], ["O", 0.033, 0.1752, 0.6947], ["O", 0.1994, 0.7858, 0.0444], ["O", 0.6094, 0.9635, 0.4096], ["O", 0.7607, 0.1792, 0.9794], ["Ta", 0.0966, 0.2515, 0.3028], ["O", 0.7994, 0.026, 0.5807], ["Ta", 0.5828, 0.6062, 0.4327], ["O", 0.6296, 0.2018, 0.7131], ["O", 0.8515, 0.7971, 0.6787], ["O", 0.97, 0.8238, 0.9481], ["O", 0.3641, 0.2419, 0.0614], ["Ta", 0.9046, 0.4337, 0.868], ["O", 0.9938, 0.0565, 0.9426], ["O", 0.8712, 0.9407, 0.3777], ["O", 0.0938, 0.0944, 0.3853], ["O", 0.102, 0.4795, 0.9689], ["La", 0.7513, 0.1456, 0.393], ["O", 0.17, 0.6465, 0.7946], ["O", 0.0823, 0.2129, 0.1402], ["La", 0.1609, 0.2335, 0.927], ["O", 0.2604, 0.3143, 0.3317], ["La", 0.8312, 0.1182, 0.7679], ["La", 0.4595, 0.3362, 0.2522], ["O", 0.4442, 0.9325, 0.1911], ["O", 0.5794, 0.3718, 0.0206], ["Ta", 0.6012, 0.9178, 0.9492], ["O", 0.3698, 0.5609, 0.0502], ["O", 0.034, 0.9894, 0.1701], ["O", 0.8645, 0.5945, 0.2617], ["O", 0.5196, 0.0586, 0.9753], ["O", 0.7374, 0.3675, 0.2594], ["Ta", 0.124, 0.9188, 0.9585], ["O", 0.3917, 0.0342, 0.5233], ["O", 0.5915, 0.6379, 0.2552], ["O", 0.3012, 0.1574, 0.7871], ["Ta", 0.0394, 0.926, 0.3415], ["Ta", 0.7284, 0.8756, 0.5485], ["La", 0.0304, 0.6423, 0.1222], ["O", 0.6509, 0.6915, 0.8147], ["O", 0.757, 0.4171, 0.7563], ["O", 0.8252, 0.4233, 0.0209], ["O", 0.0193, 0.4284, 0.7223], ["O", 0.8002, 0.6892, 0.0248]]}, "run_times": ["r²SCAN and HSE06 on the channel's crystal in our DFT code (8 atoms): 41 s on 16 vCPUs (AMD EPYC).", "melt, quench and vibrations of the glass with PET-MAD, 6 runs (93 atoms): 1,301 to 1,402 s each on 4 vCPUs (AMD EPYC).", "r²SCAN relaxation of the glass in our DFT code, 6 runs (93 atoms): 274 to 782 s each on 16 vCPUs (AMD EPYC, Intel Xeon).", "levels of the glass in our DFT code, once with HSE06 and twice with dielectric-dependent PBE0, 6 runs (93 atoms): 253 to 1,895 s each on 16 vCPUs (AMD EPYC, Intel Xeon).", "melt and quench of the insulator on the channel with PET-MAD, 10 runs (224 atoms): 870 to 2,498 s each on 16 vCPUs (AMD EPYC, Intel Xeon).", "r²SCAN relaxation of the stack in our DFT code, 10 runs (224 atoms): 222 to 834 s each on 16 vCPUs (AMD EPYC, Intel Xeon)."]}